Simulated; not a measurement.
{"film": "amorphous InGaZnO₄ (cooled at 270 K/ps)", "defect": "an oxygen vacancy", "method": "Plane-wave PAW DFT in VASP 6.6.1, with the potentials In_d, Ga_d_GW, Zn, O and H, at 450 eV, in a periodic amorphous cell of about 72 metal atoms, made self-consistent at the one k-point (¼, ¼, ¼). Each run begins with a rough one in PBEsol, which in a charged cell gives a BRMIX warning, as it starts from neutral atoms. Every run is a single point at a structure that r²SCAN relaxed in our DFT code, in a cell that a learned potential had quenched. A defect's structure is a minimum from a search about one site. It needn't be the lowest there, nor its charge the stable one. The cell has one defect for about 100 O, and a uniform background cancels any charge. Its O are matched to the perfect film's by the least movement, which also names any vacant site, and a distance from the defect is from the nearest of that site and its H. The O K edge is the absorption of X-rays by one O's 1s electron, in the dipole approximation, as the mean of three polarisations. The cell is made self-consistent, without spin, with a whole 1s electron or half of one taken from that O and from the cell, in the meta-GGA r²SCAN or LAK. With that density held, the empty levels are found at four special k-points. A line's energy is its level, plus the cost in total energy of the whole hole in the same functional, plus one constant for each method, which puts crystalline ZnO's highest peak at 537.6 eV, the median of seven published spectra, which span 1.1 eV. Lines are Gaussians, 1 eV wide at half height, and there are no vibrations or excitations of a second electron. Everything is for 528 to 548 eV. The edge is where the cross-section first reaches 0.25 Mb, the mean energy is weighted by it, and a peak is a maximum that stands out by 3% of the highest. An initial-state shift is the depth of r²SCAN's 1s level with no hole, less the mean in the perfect cell. For that, the levels of the half of the atoms that lie furthest from the defect are aligned with the perfect cell's. The O is the hydroxyl's, or at a vacancy the one within 4 Å whose level the vacancy changes most, up or down. It's compared with the O at the same site of the perfect film. A film's spectrum would be the mean over all its O. The initial-state shifts aren't corrected for the charged defect's periodic images or background. In, Ga and Zn count as bonded to O within 2.65, 2.35 and 2.5 Å, and to H within 2.45, 2.2 and 2.25, and H to O within 1.3.", "film's_making": "The film is modelled by 8 cubic, periodic and stoichiometric cells of 168 atoms, with no surface and no hydrogen of their own. A learned potential cooled each from a melt, at 270 K/ps from 1,900 to 700 K, at no pressure. r²SCAN relaxed the cells to zero pressure, though a cube keeps a shear stress of about 1 GPa, and aged them: it put a vacancy (neutral, and +2) or a proton at each O, or a hydride beside each metal atom, relaxed, undid that and relaxed again, and kept any form that was over 0.04 eV lower with no O–O or metal–metal bond. A wider search can still find lower ones. A sputtered or ALD film isn't made so, and its structure may differ.", "known_errors": "At three sites in r²SCAN with a whole hole, a 3×3×3 mesh in place of the four k-points changed the cross-section by 1% on average, and moved the edge and peaks by at most 0.1 eV, though a faint peak can come or go. No larger cell was tried, and no second code has repeated a spectrum.", "lab_check": "Six measured peaks of crystalline β-Ga₂O₃, In₂O₃ and Mg(OH)₂ were compared with our nearest ones. On the scale that we had fixed beforehand, from the highest peaks of ZnO and MgO, r²SCAN's with a whole hole were 1.0 eV off on average, or 30% of the peaks' spacing, which misses our bar of 15%. That matched different peaks of MgO, so after seeing the spectra we set the scale here on ZnO alone. On it the miss is 0.5 eV (15%) with a whole hole in either functional, which is no fresh test. Half a hole does as well on the oxides, but gives no separate first peak in the hydroxide. The heights weren't checked, and we found no measured spectrum of a film like these or of a defect.", "series": "O K edges: oxygen vacancies in amorphous InGaZnO₄ (cooled at 270 K/ps)", "cell": {"name": "cell 1, site 158", "atoms_with_no_defect": "In24 Ga24 Zn24 O96", "side_Å": 13.06, "film's_density_g/cm³": 5.75}, "charge": "+2", "metals_about_the_vacant_site_in_the_perfect_film": "In2Zn", "atoms_within_4_Å_of_the_defect_or_described_below,_by_their_numbers_in_this_cell,_xyz_in_Å": "the vacant site: 0.00 0.00 0.00; Zn 58: -1.48 1.30 -0.37; O 114: -2.09 -0.47 0.15; O 84: 0.09 2.26 0.52; In 12: 1.97 1.46 -0.05; O 97: 2.40 -0.59 -0.13; In 3: -1.24 -1.50 1.67; Zn 67: 1.40 -2.34 -0.55; O 93: -0.23 -2.80 0.33; Zn 50: 0.23 1.73 2.49; O 151: -1.19 1.67 -2.31; O 158: -1.15 0.45 2.92; O 106: 2.20 1.02 2.33; O 105: 2.19 1.81 -2.16; O 121: 0.84 -2.74 -2.43; O 102: -3.02 2.27 0.27; Zn 61: -3.46 -1.31 -0.90; O 136: -2.58 -1.02 -2.63; O 166: -0.01 -2.08 3.22; Zn 56: 3.43 -0.32 1.70; In 4: 0.62 1.54 -3.56; In 7: -1.01 -2.14 -3.17", "about_this_form": ["The film doesn't go back once this defect is undone, so its changes include a lasting rearrangement."], "O": "atom 84", "is": "the most changed O within 4 Å", "neighbours_(and_how_many_O_each_metal_has)": "Ga at 1.96 Å (4 O), Zn at 2.04 Å (4 O), Zn at 2.05 Å (4 O), In at 2.12 Å (5 O)", "from_the_defect_Å": 2.32, "in_the_perfect_film": "Ga at 1.87 Å (4 O), Zn at 1.98 Å (4 O), Zn at 2.07 Å (4 O), In at 2.20 Å (6 O)", "moved_from_there_Å": 0.33, "initial-state_shift_in_r²SCAN_eV": 0.88, "of_which_the_change_from_the_perfect_film_eV": 0.73, "absorption_in_the_perfect_film": {"cross-section_in_Mb_at_every_0.5_eV_from_528_eV": {"r²SCAN, whole hole": "0.00 0.00 0.00 0.00 0.00 0.00 0.01 0.04 0.11 0.28 0.53 0.74 0.89 0.94 0.87 0.87 0.89 0.90 0.91 0.98 1.11 1.07 0.86 0.71 0.63 0.54 0.48 0.40 0.34 0.28 0.24 0.25 0.29 0.30 0.29 0.28 0.29 0.28 0.29 0.31 0.31", "r²SCAN, half a hole": "0.00 0.00 0.00 0.00 0.00 0.01 0.03 0.08 0.17 0.31 0.48 0.64 0.79 0.82 0.81 0.87 0.90 0.90 0.94 1.11 1.32 1.29 1.19 1.12 0.94 0.81 0.70 0.57 0.45 0.35 0.33 0.35 0.36 0.34 0.34 0.35 0.34 0.34 0.34 0.33 0.34", "LAK, whole hole": "0.00 0.00 0.00 0.00 0.00 0.00 0.01 0.04 0.13 0.30 0.53 0.73 0.90 0.95 0.87 0.86 0.86 0.86 0.87 0.93 1.04 1.02 0.85 0.70 0.59 0.51 0.45 0.38 0.32 0.27 0.24 0.25 0.29 0.29 0.27 0.28 0.29 0.28 0.29 0.30 0.31"}, "peaks_in_eV_(and_Mb)": {"r²SCAN, whole hole": "534.4 (0.95), 538.2 (1.12)", "r²SCAN, half a hole": "538.2 (1.34)", "LAK, whole hole": "534.3 (0.95), 538.2 (1.05)"}, "edge_eV": {"r²SCAN, whole hole": 532.42, "r²SCAN, half a hole": 532.31, "LAK, whole hole": 532.37}, "mean_energy_eV": {"r²SCAN, whole hole": 538.45, "r²SCAN, half a hole": 538.82, "LAK, whole hole": 538.4}}, "absorption_with_the_defect": {"cross-section_in_Mb_at_every_0.5_eV_from_528_eV": {"r²SCAN, whole hole": "0.00 0.00 0.00 0.00 0.00 0.00 0.02 0.09 0.16 0.27 0.53 0.83 0.96 0.94 0.94 1.04 1.09 1.06 1.10 1.17 1.03 0.80 0.67 0.57 0.47 0.43 0.41 0.37 0.30 0.24 0.21 0.21 0.22 0.24 0.24 0.24 0.26 0.29 0.31 0.31 0.32", "r²SCAN, half a hole": "0.00 0.00 0.00 0.00 0.00 0.01 0.04 0.10 0.19 0.34 0.54 0.72 0.80 0.82 0.89 1.02 1.11 1.15 1.23 1.42 1.42 1.23 1.05 0.85 0.71 0.64 0.58 0.49 0.38 0.31 0.28 0.27 0.29 0.28 0.27 0.28 0.32 0.33 0.34 0.34 0.32", "LAK, whole hole": "0.00 0.00 0.00 0.00 0.00 0.00 0.04 0.11 0.17 0.30 0.57 0.83 0.93 0.91 0.94 1.05 1.06 1.00 1.06 1.11 0.96 0.77 0.66 0.55 0.44 0.41 0.39 0.35 0.29 0.23 0.21 0.21 0.22 0.24 0.24 0.24 0.26 0.29 0.29 0.31 0.31"}, "peaks_in_eV_(and_Mb)": {"r²SCAN, whole hole": "537.4 (1.17)", "r²SCAN, half a hole": "537.7 (1.46)", "LAK, whole hole": "535.7 (1.07), 537.4 (1.11)"}, "edge_eV": {"r²SCAN, whole hole": 532.45, "r²SCAN, half a hole": 532.22, "LAK, whole hole": 532.37}, "mean_energy_eV": {"r²SCAN, whole hole": 538.1, "r²SCAN, half a hole": 538.43, "LAK, whole hole": 538.05}}, "change_from_the_perfect_film_eV": {"edge": {"r²SCAN, whole hole": 0.03, "r²SCAN, half a hole": -0.09, "LAK, whole hole": 0.0}, "mean energy": {"r²SCAN, whole hole": -0.35, "r²SCAN, half a hole": -0.39, "LAK, whole hole": -0.35}}, "run_times": ["r²SCAN ground state, with core levels and field gradients, in VASP, 2 runs (167 to 168 atoms): 439 to 793 s each on 16 vCPUs (AMD EPYC).", "r²SCAN single point with a core hole, and its absorption at that density, in VASP, 2 runs (167 to 168 atoms): 1,678 to 2,579 s each on 16 vCPUs (Intel Xeon).", "r²SCAN single point with half a core hole, and its absorption at that density, in VASP, 2 runs (167 to 168 atoms): 1,686 to 2,488 s each on 16 vCPUs (AMD EPYC, Intel Xeon).", "LAK single point with a core hole, and its absorption at that density, in VASP, 2 runs (167 to 168 atoms): 2,290 to 2,364 s each on 16 vCPUs (AMD EPYC).", "LAK ground state, with core levels and field gradients, in VASP, 2 runs (167 to 168 atoms): 978 to 1,327 s each on 16 vCPUs (Intel Xeon)."]}